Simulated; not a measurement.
{"formula": "CuInTiSe2S", "space_group": "Cmcm", "property": "optical response and colour of a metal", "method": {"name": "r²SCAN", "program": "dft", "known_error": "In our tests on 21 metals, its reflectance near 633 nm missed the measured one by 4 percentage points in the median, but by 19 to 28 in copper, TiN and AuAl₂, and in an earlier test by 38 in VN."}, "notes": ["The spectrum is that of independent particles, without local fields or spin–orbit coupling. The free electrons' damping isn't calculated, but taken as 0.1 eV. The transitions between bands are smeared by 0.1 eV, and their lifetimes, which would smooth peaks and dips, are left out.", "A reflectance is a flat surface's at normal incidence, and the colour is that of its mirror reflection in daylight. They and ε are means over polarisations. The film is free-standing and has that mean ε, and the sunlight is AM1.5G. The sphere is far smaller than the wavelength, and a value for a range is a mean over photon energy. The dip is the lowest clear local minimum from 390 to 750 nm, and its place is only rough.", "The remaining notes are on the crystal's structure and ground state.", "r²SCAN puts Cu's and Ag's filled d levels too high, so such a compound's gap is typically 0.6 to 1.1 eV too narrow, and can close."], "caution": "Some of these results are doubtful; see the notes after them.", "values": {"unscreened_plasma_energy_of_free_electrons_eV": null, "polarisation_of_plasmon_and_onset": "none, as they are those of the mean ε", "lowest_plasmon_eV": null, "interband_onset_eV": null, "reflectance_percent": {"450 nm": 37, "550 nm": 40, "633 nm": 46, "650 nm": 47}, "permittivity_at_633_nm": {"ε1": 2.7, "ε2": 15}, "dip_in_reflectance": {"wavelength_nm": 420, "reflectance_percent": 34}, "interband_ε2": {"0.5 eV": 16, "0.75 eV": 14, "1 eV": 13, "1.25 eV": 18, "1.5 eV": 18, "2 eV": 14, "3 eV": 9.1, "5 eV": 8.2}, "colour_CIELAB": {"L*": 70, "a*": 4, "b*": 5, "C*": 6}, "sunlight_absorbed_by_an_opaque_piece_percent": 56, "daylight_through_a_10_nm_film_percent": 37, "width_of_hyperbolic_range_eV": 0.0, "absorption_of_a_small_sphere_in_water_um2_per_um3": {"400 to 700 nm": 15, "700 to 1350 nm": 4.0}, "mean_interband_ε2_from_800_to_2500_nm": 16}, "structure": {"cell": {"a": 3.675, "b": 14.021, "c": 9.568}, "sites": [["Cu", "4c", 0, 0.4662, 0.25], ["In", "4c", 0, 0.7342, 0.25], ["Ti", "4a", 0, 0, 0], ["Se", "8f", 0, 0.3716, 0.0448], ["S", "4c", 0, 0.0604, 0.25]], "relaxed_in": "r²SCAN", "starting_structure": "a calculated one from the Open Quantum Materials Database"}, "ground_state": {"method": "r²SCAN", "program": "dft", "energy_above_hull_meV_per_atom": 100, "magnetic_order": "none"}, "notes_on_the_results": {"notes": ["In this method it is a semimetal, whose few free carriers depend on how the Fermi level is smeared. Their plasma energy comes out about 0.5 eV (0.4 along a, 0.5 along b and 0.5 along c), which is too rough to count as a value, and the plasmon gets none either.", "Up to 8 eV, the mean ε₂ of the transitions between bands has local peaks of 17 at 0.6 eV, 20 at 1.7 eV and 5.1 at 7.3 eV. It is already over 1 at 0.3 eV, the lowest energy that is looked at, so no onset is given.", "At 633 nm, by axis, ε is 5.8 + 12i along a, 6.7 + 13i along b and −4.3 + 21i along c. Depending on the polarisation, it reflects 39% along a, 41% along b and 58% along c, a contrast of 19 points.", "The absorption of a small sphere of it in water has no strong, clear peak between 0.5 and 5 eV, but rises to 49 μm² per μm³ by 5 eV. The sphere's plasmon needs ε₁ near −3.5 and a small ε₂.", "From 5.20 eV to 5.73 eV, ε₁ is negative for one polarisation and positive for another, and that is the widest of several such stretches. But to count as hyperbolic it has to be larger in size than ε₂ in both, and no such range is 0.05 eV wide. Within that stretch it comes nearest at 5.60 eV, where ε is −1.1 + 6.6i along a, 1.3 + 8.4i along b and −1.6 + 6.7i along c."]}, "run_times": {"this_property": ["r²SCAN single point with independent-particle optics (12 atoms, 270 k-points, 163 bands, k·p interpolation between the k-points): 3.0 min on 4 vCPUs (AMD EPYC)."]}}